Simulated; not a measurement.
{"formula": "NiS", "space_group": "R3m", "property": "Bader charges", "method": {"name": "r²SCAN, with Bader's analysis of the density", "program": "our DFT code", "known_error": "In our tests on over 100 crystals, our DFT code's and VASP's mean charges of an element differed by 0.01 e in the median, and by about 0.3 e at most, in perchlorates, where our DFT code's match a calculation with all the electrons."}, "notes": ["A Bader charge is not an oxidation state: in a salt it's usually smaller, and in an alloy it also counts how the atoms share the space.", "Our own script averages the atoms' charges, and gives any maximum of the density on a bond between two like atoms of a non-metal or metalloid to those atoms.", "Electrons between the atoms, as in an electride, count as an atom's unless the density has a maximum there.", "The remaining notes are on the crystal's structure and ground state.", "A real form can lie above another if it is made at high pressure or temperature. DFT can also misrank two forms, as r²SCAN puts rutile above anatase, and hcp Co above bcc.", "Without a U, r²SCAN can turn an insulating sulfide or selenide with moments into a metal, as r²SCAN did GaV₄S₈ in our tests, though most such metals had no gap in HSE06 either."], "caution": "The crystal's structure or ground state is in some doubt; see the notes after the results.", "values": {"mean_charges_e": {"Ni": 0.6, "S": -0.6}, "mean_basin_volumes_Å3": {"Ni": 10.1, "S": 17.6}}, "structure": {"cell": {"a": 9.562, "c": 3.153}, "sites": [["Ni", "9b", 0.0874, 0.9126, 0], ["S", "9b", 0.2213, 0.7787, 0.1419]], "relaxed_in": "r²SCAN", "starting_structure": "a measured one from the Crystallography Open Database"}, "ground_state": {"method": "r²SCAN", "program": "our DFT code", "energy_above_hull_meV_per_atom": 32, "magnetic_order": "antiferromagnetic"}, "notes_on_the_results": {"notes": ["The remaining notes are on the crystal's structure and ground state.", "The crystal lies 32 meV per atom above another structure of this formula, a measured one (COD 9009240) in space group P6_3/mmc.", "DFT often gives a metal weak moments that the real one lacks, so this one's may not be real."]}, "run_times": {"this_property": ["Our DFT code, r²SCAN single point with Bader charges (12 atoms, 640 k-points, spin-polarised): 72 s on 16 vCPUs (AMD EPYC)."]}}